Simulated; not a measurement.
{"formula": "HfCoGe2", "space_group": "P4/nmm", "property": "electric field gradients and quadrupole couplings", "method": {"name": "r²SCAN", "program": "dft", "known_error": "In our tests on 74 crystals, none a known magnet or with a U, 83 quadrupole couplings lay typically 10% from the measured ones, but small ones can be far off, and in four salts with nearly degenerate d orbitals Fe's Mössbauer splittings were mostly 1.6 to 3 times too large."}, "notes": ["The gradients are for atoms at rest. Vzz is the tensor's principal value of largest size. A coupling is the size of eQVzz/h, for the isotope's tabulated quadrupole moment Q (Stone, IAEA, INDC(NDS)-0833, 2021). A site's number counts its element's sites in the structure's order.", "Spin–orbit coupling is left out, which can move the gradients at and beside Hf. In our tests it moved some heavy elements' by next to nothing, and Bi's in Bi₂Se₃ by over half.", "The gradients are those of the magnetic state, whose order, uneven filling of the orbitals or slight distortion can give a site a gradient or an asymmetry that the structure's symmetry forbids. Where it makes a site's atoms differ, the largest is given. An NQR line leaves out the hyperfine field of that order, which would split it.", "The remaining notes are on the crystal's structure and ground state.", "r²SCAN puts the magnetic metals Cr, Fe and Co too low in energy beside many of their compounds, so one that has been made can seem unstable, most of all where that element is among its competing phases."], "caution": "Some of these results are doubtful; see the notes after them.", "structure": {"origin_choice": 2, "cell": {"a": 3.821, "c": 8.645}, "sites": [["Hf", "2c", 0.25, 0.25, 0.2483], ["Co", "2a", 0.75, 0.25, 0], ["Ge", "2b", 0.75, 0.25, 0.5], ["Ge", "2c", 0.25, 0.25, 0.8423]], "relaxed_in": "r²SCAN", "starting_structure": "a calculated one from the Alexandria database"}, "values": {"sites": {"Hf": {"Vzz_1e21_V_per_m2": -9.71, "asymmetry": 0.16, "isotope": "177Hf", "quadrupole_coupling_size_MHz": 791, "highest_NQR_line_MHz": 169}, "Co": {"Vzz_1e21_V_per_m2": -1.85, "asymmetry": 0.88, "Vzz_axis": "at right angles to c", "isotope": "59Co", "quadrupole_coupling_size_MHz": 18.8, "highest_NQR_line_MHz": 3.69}, "Ge1": {"Vzz_1e21_V_per_m2": -12.2, "asymmetry": 0.02, "isotope": "73Ge", "quadrupole_coupling_size_MHz": 57.7, "highest_NQR_line_MHz": 9.61}, "Ge2": {"Vzz_1e21_V_per_m2": 6.62, "asymmetry": 0.04, "isotope": "73Ge", "quadrupole_coupling_size_MHz": 31.4, "highest_NQR_line_MHz": 5.23}}}, "ground_state": {"method": "r²SCAN", "program": "dft", "energy_above_hull_meV_per_atom": 38, "magnetic_order": "antiferromagnetic"}, "notes_on_the_results": {"notes": ["By Löwdin's projections, Co's d orbitals hold 7.94 electrons, and dxy + dx²−y² − (dxz + dyz)/2 − dz² is −0.06, with z along the axis of Vzz. These counts move charge from anions to cations, so they compare only between sites with like neighbours, and to about 0.03 electron. A positive imbalance makes Vzz more positive, but uneven p orbitals, which aren't counted, often outweigh it.", "At Hf, Ge1 and Ge2, a coarser mesh of k-points may change the gradient by up to a quarter, or by 0.04 × 10²¹ V/m² where it is small.", "Where the asymmetry is near 1, Vzz's sign and axis say little.", "The remaining notes are on the crystal's structure and ground state.", "DFT often gives a metal weak moments that the real one lacks, so this one's may not be real.", "In its magnetic order, a distortion strains the crystal by up to 0.5%, which is averaged out in the structure that is given."]}, "run_times": {"this_property": ["r²SCAN single point with electric field gradients, 2 runs (16 atoms, spin-polarised): 35 s (392 k-points) and 62 s (720 k-points) on 16 vCPUs (AMD EPYC).", "r²SCAN single point (16 atoms, 392 k-points, spin-polarised): 50 s on 16 vCPUs (AMD EPYC).", "Together these used 39 vCPU-minutes."]}}